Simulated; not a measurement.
{"formula": "BaAu2SiTe4", "space_group": "I-42m", "property": "orbital make-up of the electronic states", "method": {"name": "r²SCAN+rVV10, with Löwdin's projections of the states", "program": "our DFT code", "known_error": "In our tests on 61 crystals, our DFT code and VASP agreed within 0.05 eV on a centre and 1 point on a share nine times in ten, but another choice of orbitals often changes a share by 10 to 60% of itself, and typically moves a centre by 0.1 eV, or by 0.3 for an early metal's d and 0.7 for a metal's p."}, "notes": ["Our DFT code projects the states on free atoms' orbitals, made orthogonal by Löwdin's method, and our own script averages over energy, so counts and shares are approximate.", "A shell's centre is the mean energy of the middle 80% of its filled states, over all its element's atoms, and its marks are the means around their 10% and 90% points. Its count includes its share of the bonds, so a formally empty shell has one too.", "Energies are from the Fermi level, and states are counted down to −12 eV, or −17 for Ba 5p, Si 3p, Te 5s and Te 5p. A shell may have gaps between its marks, so its centre is a mean and needn't be a level. Weight in a distant band can pull a mark far out, and the centre too.", "Densities of states are of both spins, and are converged to about 5%, except beside narrow peaks and in dips. Those at the Fermi level are averaged over about 0.1 eV, so beside a steep edge they take in its tail.", "The rest of the states lies in shells that aren't named, such as most elements' outer s, or in no orbital, as between the atoms. Most metals' empty p shells aren't projected on, so their neighbours' counts and shares take in part of that weight.", "The empty d shell of Ba is projected on for the shares, and not for the counts.", "The d shell of Ba is wide enough to take in part of the neighbours' states, so its weight at the Fermi level can be too high.", "These states are calculated without spin–orbit coupling, which would split Au 5d, Ba 5p and Te 5p."], "structure": {"cell": {"a": 7.493, "c": 8.805}, "sites": [["Ba", "2a", 0, 0, 0], ["Au", "4d", 0, 0.5, 0.25], ["Si", "2b", 0, 0, 0.5], ["Te", "8i", 0.1957, 0.1957, 0.3383]], "relaxed_in": "r²SCAN+rVV10", "starting_structure": "a calculated one from the Alexandria database"}, "values": {"filled_shells": {"Ba 5p": {"electrons_per_atom": 6.0, "centre_eV": -14.27, "lower_mark_eV": -14.4, "upper_mark_eV": -13.6}, "Au 5d": {"electrons_per_atom": 9.8, "centre_eV": -4.24, "lower_mark_eV": -5.5, "upper_mark_eV": -2.6}, "Si 3p": {"electrons_per_atom": 2.5, "centre_eV": null, "lower_mark_eV": null, "upper_mark_eV": -2.6}, "Te 5s": {"electrons_per_atom": 1.8, "centre_eV": -11.97, "lower_mark_eV": -13.4, "upper_mark_eV": -6.8}, "Te 5p": {"electrons_per_atom": 4.6, "centre_eV": -3.56, "lower_mark_eV": -6.4, "upper_mark_eV": -1.3}}, "states_at_the_fermi_level_per_eV_per_atom": 0.054, "mean_states_per_eV_per_atom_in_ranges_from_the_fermi_level": {"−1.5 to 0 eV": 0.31, "−0.3 to 0 eV": 0.084, "0 to 0.3 eV": 0.054, "0 to 1.5 eV": 0.31}, "shares_at_the_fermi_level_percent": {"Te 5p": 46, "Au 5d": 13, "Te 5s": 5, "Si 3p": 3, "Ba 5d": 2, "the rest": 30}, "states_at_the_fermi_level_per_eV_per_atom_of_its_element": {"Ba 5d": 0.011, "Au 5d": 0.028, "Si 3p": 0.013, "Te 5s": 0.006, "Te 5p": 0.05}}, "ground_state": {"method": "r²SCAN+rVV10", "program": "our DFT code", "energy_above_hull_meV_per_atom": 115, "magnetic_order": "none"}, "notes_on_the_results": {"notes": ["Part of Si 3p lies far down, among the s bands, which pull its lower mark down to −12.1 eV, and can pull its centre too, which comes out at −6.00 eV, so neither is given as a value.", "Within 1.5 eV of the Fermi level the density of states, per eV and atom and averaged over about 0.1 eV, is highest (0.78) at +1.40 eV. Within 1.5 eV of the Fermi level it is lowest (0.053) at +0.10 eV.", "The remaining notes are on the crystal's structure and ground state.", "Another structure of this formula, one from OQMD in space group I222, lies 76 meV per atom below the crystal."]}, "run_times": {"this_property": ["Our DFT code, r²SCAN+rVV10 single point with density of states, 2 runs (8 atoms, 7×7×7 k-mesh, 13×13×13 k-mesh for the density of states): 65 to 75 s each on 16 vCPUs (Intel Xeon).", "Of these, the runs added for the analysis of the shells (methods run: r²SCAN+rVV10) used 20 vCPU-minutes.", "Of these, the runs added for the analysis of the Fermi level (methods run: r²SCAN+rVV10) used 17 vCPU-minutes.", "A calculation may also rest on runs that weren't added for it."]}}